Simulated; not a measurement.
{"formula": "Rb3Na3CrBr8", "space_group": "C2/m", "property": "band gap", "method": {"name": "HSE06, without phonons or spin–orbit coupling", "program": "dft", "known_error": "In our tests on 44 magnetic insulators of 3d metals, HSE06 missed the measured gap, mostly an edge of absorption, by 0.7 eV on average, and was usually too wide."}, "notes": ["The least direct gap is taken within one spin.", "HSE06's band edges were sought on its k-mesh, at points where the ground state's bands lie at or near their edges, and where its own levels pointed to a narrower gap. So a place that symmetry doesn't fix is usually taken from those bands, and is only rough.", "Excitations within a partly filled d shell can absorb light far below this gap.", "Coordinates of k are in the reciprocal axes of the conventional cell.", "The remaining notes are on the crystal's structure and ground state.", "r²SCAN+U+rVV10 can choose the wrong magnetic order, or give one to a crystal that really has none.", "With a U, an order of the d orbitals can distort a crystal far more than it really does."], "caution": "The crystal's structure or ground state is in some doubt; see the notes after the results.", "structure": {"cell": {"a": 14.99, "b": 8.49, "c": 9.246, "beta": 123.03}, "sites": [["Rb", "2a", 0, 0, 0], ["Rb", "4e", 0.25, 0.25, 0], ["Na", "2d", 0, 0.5, 0.5], ["Na", "4f", 0.25, 0.25, 0.5], ["Cr", "2c", 0, 0, 0.5], ["Br", "4i", 0.2434, 0, 0.715], ["Br", "4i", 0.2644, 0, 0.2912], ["Br", "8j", 0.0109, 0.219, 0.314]], "relaxed_in": "r²SCAN+U+rVV10 (U = 1 eV on Cr)", "starting_structure": "a calculated one from the Alexandria database"}, "values": {"band_gap_eV": 2.98, "gap_type": "indirect", "valence_top_at": "Γ", "conduction_bottom_at": "near k = (0.02, 0.51, −0.49)", "least_direct_gap_eV": 3.04, "least_direct_gap_at": "near k = (0.03, 0.45, 0.49)", "sizes_of_the_largest_moments_within_atomic_spheres_μB": {"Cr": 3.61}}, "ground_state": {"method": "r²SCAN+U+rVV10", "program": "dft", "energy_above_hull_meV_per_atom": 47, "band_gap_eV": 1.44, "magnetic_order": "ferromagnetic", "kind_of_order_is_decided_in_this_method": false}, "notes_on_the_results": {"notes": ["Both edges belong to the majority spin.", "The remaining notes are on the crystal's structure and ground state.", "The crystal's relaxation began in space group R-3m with 15 atoms in the primitive cell, and didn't keep that symmetry.", "The magnetic order is undecided, since the lowest states are too close to rank with confidence. The spins lie 8.5 Å or more apart and hardly couple, so they would be paramagnetic at all but the lowest temperatures."]}, "run_times": {"this_property": ["HSE06 single point with band energies (15 atoms, 16 k-points, bands at 5 k-points, spin-polarised): 28 s on 16 vCPUs (AMD EPYC)."]}}